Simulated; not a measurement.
{"formula": "La3SbO3", "space_group": "C2/m", "property": "point defect", "of": {"defect": "Sb vacancy"}, "method": {"name": "DD-RSH-CAM supercell at one k-point, with the atoms held where r²SCAN left them after a search in PBEsol, and corrected for its size", "program": "Our DFT code for the hybrid's energies, with VASP 6.6.1 for the search and the defect's orbitals, our DFT code for the band gap and the permittivities, and pydefect 0.10.1 for the correction", "known_error": "Seven anion vacancies' levels were 0.2 eV from measured ones on average. Those checks against measurement, and any on this hybrid's levels in the notes, took its energies from VASP, and weren't repeated with our DFT code's, which are used here."}, "notes": ["Charges from +3 to +1 were calculated, in a supercell of 70 atoms whose images lie 12.4 Å apart. There, at one mean-value k-point, away from Γ, VASP relaxed five defect structures with PBEsol, and then, with r²SCAN, the best at each charge that the defect held. A relaxation stops, often at its first step in the second functional, once it is predicted to gain under 4 meV more in the first or 8 meV in the second, and that gain is counted. One that runs out of steps may have up to 50 meV left. The size correction (after Kumagai and Oba) uses a static permittivity of 23 to 31 by axis.", "In our tests on nine oxides of Zn, Cd or main-group metals, DD-RSH-CAM's gap was always wider than the measured one, by 0.7 eV on average. So this gap may be too wide, and levels may lie nearer one edge or both than is given."], "caution": "Some of these results are doubtful; see the notes after them.", "values": {"host_band_gap_eV": 1.42, "stable_charges": null, "transition_levels": [{"charges": "+3/+2", "above_valence_band_eV": 0.04, "below_conduction_band_eV": 1.37}, {"charges": "+2/+1", "above_valence_band_eV": null, "below_conduction_band_eV": null}, {"charges": "+1/0", "above_valence_band_eV": null, "below_conduction_band_eV": null}]}, "structure": {"cell": {"a": 13.893, "b": 4.123, "c": 12.379, "beta": 118.66}, "sites": [["La", "4i", 0.1192, 0, 0.4442], ["La", "4i", 0.1279, 0, 0.8989], ["La", "4i", 0.3462, 0, 0.7933], ["Sb", "4i", 0.377, 0, 0.317], ["O", "4i", 0.064, 0, 0.2024], ["O", "4i", 0.3104, 0, 0.589], ["O", "4i", 0.3392, 0, 0.9883]], "relaxed_in": "r²SCAN", "starting_structure": "a measured one from the Crystallography Open Database"}, "ground_state": {"method": "r²SCAN", "program": "our DFT code", "energy_above_hull_meV_per_atom": 0, "magnetic_order": "none"}, "notes_on_the_results": {"notes": ["VASP then ran DD-RSH-CAM on three of the defect's structures and on the perfect cell, with the atoms held. Those are the states that were stable in r²SCAN or might become so, and the hybrid hasn't tested any other charge. The valence-band top is the perfect cell's highest level, moved by r²SCAN's step from its k-point to the true top, and the gap of 1.4 eV is DD-RSH-CAM's by our DFT code. These values leave out spin–orbit coupling, which narrows the ground state's gap by 0.03 eV. DD-RSH-CAM's share of exact exchange falls from 100% at short range to 12% at long range, which is the inverse of the crystal's electronic permittivity, and is half way between at 0.4 Å. Our DFT code then ran each of VASP's DD-RSH-CAM supercells again, with its own PAW files, starting from VASP's spins, and sought no other spin. The hybrid's energies and forces, the potentials for its size corrections and the perfect cell's levels are all our DFT code's. VASP's runs give only the shapes and heights of the defect's orbitals, which decide whether a state counts, and the atoms' shares of the spin.", "The study in r²SCAN has these doubts. A separate search, for the crystal's doping limits, found this defect lower, with a formation energy at the valence-band top of 1.65 eV at a charge of −1, 2.39 eV at −2 and 3.49 eV at −3. So which charges are stable isn't settled, nor is any level or energy that this undercuts. With the Fermi level at the conduction-band bottom, O on Sb's site and a distant vacancy of O together cost 1.8 eV less, so there this vacancy may turn into such a pair. The hybrid ran only on its structures, so a level beside a charge of +1, 0, −1, −2 and −3 isn't settled here either.", "As the Fermi level rises through the gap, the defect's charge seems to go from +3 to +2, then +1, then 0. (+3/+2) lies 0.04 eV above the valence-band top and 1.37 eV below the conduction-band bottom. (+2/+1) isn't settled, and came out 0.52 eV above the valence-band top and 0.90 eV below the conduction-band bottom. (+1/0) isn't settled: at a charge of 0, its electron might trap itself in so polar a crystal, and no distortion that would trap it was calculated. It isn't known whether the defect can turn negative.", "Counting from the valence-band top, the study from r²SCAN's energies, in HSE06's gap of 1.3 eV, has (+2/+1) at 0.43 eV; (+1/0) not settled. That puts (+2/+1) 0.87 eV below HSE06's conduction-band bottom.", "At a charge of +3, its 8 nearest La (at first 3.35 to 3.60 Å away) move about 0.15 Å outwards, and its 10 nearest O (at first 3.84 to 4.08 Å away) move about 0.05 Å inwards. At a charge of +2, with one unpaired electron and 44% of the atoms' spin on four La, its 8 nearest La (at first 3.35 to 3.60 Å away) move about 0.05 Å outwards, and its 10 nearest O (at first 3.84 to 4.08 Å away) move about 0.05 Å inwards. At a charge of +1, its 8 nearest La (at first 3.35 to 3.60 Å away) move about 0.05 Å outwards, and its 10 nearest O (at first 3.84 to 4.08 Å away) move by under 0.05 Å on average.", "Much of the conduction-band bottom lies on La, whose 4f levels r²SCAN misplaces, so the defect's levels are less sure than usual. That near the valence-band top, and at so high a charge, (+3/+2) may not lie in the gap at all, given the error of the correction for the cell's size.", "The remaining notes are on the crystal's structure and ground state.", "At its size, the gap in r²SCAN is typically 20 to 40% too narrow, by our tests, and can be under half the real one."]}, "run_times": {"this_property": ["Our DFT code, r²SCAN DFPT permittivity and Born charges with their ground state (14 atoms, 80 k-points, 405-point k-mesh for the density and further k-points of its own for the field's response): 2.8 min on 16 vCPUs (AMD EPYC).", "Our DFT code, RPA@r²SCAN dielectric matrix at one q-point with its ground state (14 atoms, 3 k-points, 1,298 empty bands, 150 eV screening cutoff): 30 s on 16 vCPUs (AMD EPYC).", "Our DFT code, DD-RSH-CAM single point (14 atoms, 54 k-points): 3.9 min on 16 vCPUs (AMD EPYC).", "Our DFT code, DD-RSH-CAM's screened stand-in single point with band energies (14 atoms, 54 k-points, bands at 4 k-points): 5.1 min on 16 vCPUs (AMD EPYC).", "Our DFT code, HSE06 single point with band energies (14 atoms, 54 k-points, bands at 4 k-points): 6.5 min on 16 vCPUs (AMD EPYC).", "Our DFT code, r²SCAN single point with band energies (14 atoms, 100 k-points, bands at 4 k-points): 23 s on 4 vCPUs (AMD EPYC).", "Our DFT code, r²SCAN DFPT Γ-point phonons, permittivity and Born charges with their ground state (14 atoms, 80 k-points, 405-point k-mesh for the density and further k-points of its own for the field's response): 3.0 min on 16 vCPUs (AMD EPYC).", "pydefect, finite-size charge corrections, 11 runs: 2 to 3 s each on 4 vCPUs, summing to 23 s.", "pydefect, finite-size charge corrections, 3 runs: 2 to 3 s each on 16 vCPUs, summing to 8 s.", "Our DFT code, DD-RSH-CAM single point of a supercell, 4 runs (1 k-point): from 6.3 min (69 atoms) to 12 min (69 atoms, spin-polarised) on 4 vCPUs (Intel Xeon), summing to 31 min.", "Its runs, timed or not, include those on the perfect crystal, and the semilocal search for the defect's structures."]}}